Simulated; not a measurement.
{"formula": "Sr2Ag2IrO6", "space_group": "C2/m", "property": "band gap", "method": {"name": "HSE06, without phonons or spin–orbit coupling", "program": "dft", "known_error": "In our one test on a magnet of a 4d or 5d metal HSE06's gap was about 2 eV wider than the measured one, and in 44 magnetic insulators of 3d metals it missed by 0.7 eV on average."}, "notes": ["Whether the gap is direct is judged in the zone of the magnetic cell, which is twice as large as the crystal's primitive cell and folds its bands.", "Spin–orbit coupling, which is left out, may change this gap.", "The remaining notes are on the crystal's structure and ground state.", "The magnetic orders were compared without spin–orbit coupling, which is strong on Ir, and can change which is lowest.", "r²SCAN can choose the wrong magnetic order, or give one to a crystal that really has none."], "caution": "Some of these results are doubtful; see the notes after them.", "values": {"band_gap_eV": 1.39, "gap_type": "direct", "least_direct_gap_eV": 1.39, "band_gap_with_spin_orbit_eV": null}, "structure": {"cell": {"a": 6.068, "b": 10.602, "c": 6.169, "beta": 94.2}, "sites": [["Ag", "4g", 0, 0.1373, 0], ["Sr", "4h", 0, 0.335, 0.5], ["Ir", "2c", 0, 0, 0.5], ["O", "4i", 0.2745, 0, 0.6667], ["O", "8j", 0.1184, 0.1361, 0.3233]], "relaxed_in": "r²SCAN", "starting_structure": "a calculated one from the Alexandria database"}, "ground_state": {"method": "r²SCAN", "program": "dft", "energy_above_hull_meV_per_atom": 102, "band_gap_eV": 0.44, "band_gap_with_spin_orbit_eV": 0.44, "magnetic_order": "antiferromagnetic"}, "notes_on_the_results": {"notes": ["HSE06 can hold up moments and open a false gap in a compound of a 4d or 5d metal that is really a metal, as many ruthenates and molybdates are.", "HSE06 with spin–orbit coupling isn't set up here for magnets. The change that the coupling makes in r²SCAN would leave a gap of 1.40 eV, but what it does to this partly filled shell there needn't hold in HSE06."]}, "run_times": {"this_property": ["HSE06 single point with band energies (22 atoms, 24 k-points, bands at 3 k-points, spin-polarised): 73 s on 16 vCPUs (AMD EPYC)."]}}